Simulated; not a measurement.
{"series": "The intrinsic stacking fault on (1 1 1) in zinc-blende InP, by biaxial strain", "what_changes": "the biaxial strain", "about": "These values are gathered from the members' own records, and the series may have further members that aren't given here. A pair of members is compared in the methods that have both. The methods disagree on it if two put it in opposite orders, each by more than any stated margin, and it's otherwise too close to tell if one is within that margin. Signs are counted likewise. A percentage is null where the mean size is within the margin. Agreement between methods doesn't show that they're right.", "quantities": [{"quantity": "the fault's energy, in mJ/m²", "methods_and_checks": [{"for": ["−2% of biaxial strain", "+2% of biaxial strain"], "about": "r²SCAN relaxed a member in the DFT code, with plane waves and PAW, and any other functional is a single point on that structure, scaled to its own volume but for HSE06 and TASK. The strain lies in the fault's plane, and the crystal is free along the normal. Against measured intrinsic, I2 and single Shockley faults in 20 semiconductors, the median error was 10% (6 mJ/m²) in r²SCAN, 11% in HSE06, 18% in PBEsol and 29% in LDA. r²SCAN missed by a factor of 1.7 to 4.6 in ZnO, where it was low, and in GaN, InN, BeO, ZnS and ZnSe, where it was high. Other stackings' energies weren't checked. The effect of strain or of carriers hasn't been checked against measurements."}, {"for": ["none"], "about": "r²SCAN relaxed a member in the DFT code, with plane waves and PAW, and any other functional is a single point on that structure, scaled to its own volume but for HSE06 and TASK. Against measured intrinsic, I2 and single Shockley faults in 20 semiconductors, the median error was 10% (6 mJ/m²) in r²SCAN, 11% in HSE06, 18% in PBEsol and 29% in LDA. r²SCAN missed by a factor of 1.7 to 4.6 in ZnO, where it was low, and in GaN, InN, BeO, ZnS and ZnSe, where it was high. Other stackings' energies weren't checked."}], "members": [{"member": "−2% of biaxial strain", "r2SCAN": 13.1, "HSE06": 11.4, "PBEsol": 12.7, "LDA": 14.3}, {"member": "none", "r2SCAN": 20.2, "HSE06": 17.3, "PBEsol": 19.9, "LDA": 23.1}, {"member": "+2% of biaxial strain", "r2SCAN": 27.2, "HSE06": 22.9, "PBEsol": 26.9, "LDA": 31.6}], "agreement": {"margin": 2.0, "all methods": {"on_each_member's_sign": {"agree": 3, "disagree": 0}, "on_each_pair's_order": {"agree": 3, "disagree": 0}}, "HSE06 against r2SCAN": {"on_each_member's_sign": {"agree": 3, "disagree": 0}, "on_each_pair's_order": {"agree": 3, "disagree": 0}, "mean_difference": -2.97, "mean_absolute_difference_as_percent_of_the_mean_size": 14.7, "mean_absolute_difference_in_changes_between_members_as_percent_of_their_mean_size": 18.4}, "PBEsol against r2SCAN": {"on_each_member's_sign": {"agree": 3, "disagree": 0}, "on_each_pair's_order": {"agree": 3, "disagree": 0}, "mean_difference": -0.333, "mean_absolute_difference_as_percent_of_the_mean_size": 1.7, "mean_absolute_difference_in_changes_between_members_as_percent_of_their_mean_size": 0.7}, "LDA against r2SCAN": {"on_each_member's_sign": {"agree": 3, "disagree": 0}, "on_each_pair's_order": {"agree": 3, "disagree": 0}, "mean_difference": 2.83, "mean_absolute_difference_as_percent_of_the_mean_size": 14.0, "mean_absolute_difference_in_changes_between_members_as_percent_of_their_mean_size": 22.7}}}, {"quantity": "the narrowing of the gap in the repeated cell, in eV", "methods_and_checks": [{"for": ["−2% of biaxial strain", "+2% of biaxial strain"], "about": "Repeating the fault confines an edge that it doesn't bind, which lessens a narrowing or makes it negative. A lone fault has no such part. r²SCAN relaxed a member in the DFT code, with plane waves and PAW, and any other functional is a single point on that structure, scaled to its own volume but for HSE06 and TASK. Against 12 measured falls of an exciton's energy at stacking faults, HSE06's narrowing had a median error of 23% (0.03 eV). It was within 15% for six of seven faults in 4H-SiC and 78% too large for the (4,1) fault, and 31 to 52% too small in GaN, ZnO and GaAs. Other boundaries' levels weren't checked. Cells half as long again moved five narrowings by 0.02 eV (14%) on average, and more than doubled 3C-SiC's, which is polar. The effect of strain or of carriers hasn't been checked against measurements."}, {"for": ["none"], "about": "Repeating the fault confines an edge that it doesn't bind, which lessens a narrowing or makes it negative. A lone fault has no such part. r²SCAN relaxed a member in the DFT code, with plane waves and PAW, and any other functional is a single point on that structure, scaled to its own volume but for HSE06 and TASK. Against 12 measured falls of an exciton's energy at stacking faults, HSE06's narrowing had a median error of 23% (0.03 eV). It was within 15% for six of seven faults in 4H-SiC and 78% too large for the (4,1) fault, and 31 to 52% too small in GaN, ZnO and GaAs. Other boundaries' levels weren't checked. Cells half as long again moved five narrowings by 0.02 eV (14%) on average, and more than doubled 3C-SiC's, which is polar."}], "members": [{"member": "−2% of biaxial strain", "HSE06": -0.002, "r2SCAN": -0.003, "TASK": -0.004}, {"member": "none", "HSE06": -0.004, "r2SCAN": -0.004, "TASK": -0.006}, {"member": "+2% of biaxial strain", "HSE06": -0.021, "r2SCAN": -0.021, "TASK": -0.021}], "agreement": {"margin": 0.01, "all methods": {"on_each_member's_sign": {"agree": 1, "disagree": 0, "too_close_to_tell": 2}, "on_each_pair's_order": {"agree": 2, "disagree": 0, "too_close_to_tell": 1}}, "r2SCAN against HSE06": {"on_each_member's_sign": {"agree": 1, "disagree": 0, "too_close_to_tell": 2}, "on_each_pair's_order": {"agree": 2, "disagree": 0, "too_close_to_tell": 1}, "mean_difference": -0.000333, "mean_absolute_difference_as_percent_of_the_mean_size": null, "mean_absolute_difference_in_changes_between_members_as_percent_of_their_mean_size": 5.3}, "TASK against HSE06": {"on_each_member's_sign": {"agree": 1, "disagree": 0, "too_close_to_tell": 2}, "on_each_pair's_order": {"agree": 2, "disagree": 0, "too_close_to_tell": 1}, "mean_difference": -0.00133, "mean_absolute_difference_as_percent_of_the_mean_size": null, "mean_absolute_difference_in_changes_between_members_as_percent_of_their_mean_size": 10.5}}}]}